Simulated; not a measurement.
{"series": "Scattering at the faces of Mo (bcc), with about half of a further layer, on the sites nearest to one point", "what_changes": "the face", "about": "These values are gathered from the members' own records, and the series may have further members that aren't given here. A pair of members is compared in the methods that have both. The methods disagree on it if two put it in opposite orders, each by more than any stated margin, and it's otherwise too close to tell if one is within that margin. Signs are counted likewise. A percentage is null where the mean size is within the margin. Agreement between methods doesn't show that they're right.", "quantities": [{"quantity": "drift_lost", "methods_and_checks": ["Plane-wave PAW DFT in the DFT code gave the probabilities with which the face reflects each Bloch state at the Fermi level of a half-infinite crystal into each other one. Boltzmann's equation then gave what that costs a current along the face, with the crystal's own band velocities and one mean free path for all states. Nothing is fitted. Structures were relaxed in r²SCAN (with rVV10 under a sheet), in cells about 1 nm wide, but for steps and ordered layers. A learned potential first relaxed any defects and roughness, and annealed or melted any cover that was laid at random, which may have ordered. All methods share those structures. Faces and their endings were chosen by their geometry, and not by their energies. drift_lost is 0 for a face that keeps every electron's velocity along it, and 1 for a diffuse one, and it passes 1 where electrons are turned back. One minus it is the specularity that gives a thick film the same resistivity under Fuchs' boundary condition on this crystal's own Fermi surface. That isn't the one that the free-electron formula would fit, nor the share that keeps its wavevector. The added resistivity times the thickness is for one such face on a film that is much thicker than the mean free path, and doesn't depend on that path. Both are means over the current's directions in the face, unless one is named. A point defect's cross-section is the rise in drift_lost over the flat bare face's, times the area for each defect. The atoms are frozen. Left out are roughness on scales beyond the cell, any conduction by surface states or by a covering layer itself, collisions while an electron lingers at the face, and a thin film's own quantised bands. This method missed its lab check. The main method differed from 14 measured rises in resistivity of thin single-crystal films, of 6 elemental metals, by a factor of 1.8 on average (all too low), with a guessed roughness or cover and the other face diffuse. In the one magnet it was over fourfold too low. It differed from 12 measured effects of covering or roughening a face by a factor of 2.0 on average, and on differences between one metal's covers did hardly better than predicting none. Nearly all of those measurements are from one laboratory. No compound has a firm check. Earlier calculations of scattering at faces missed too. For adsorbates in eight small cells, a cutoff of 570 eV, a thicker slab and a denser self-consistent mesh each moved drift_lost by at most 1.5%, four times the summed k-points by at most 3% (but one bare face's by 7%), and a deeper and finer relaxation by at most 6%. Cells 1.5 times as wide moved it by at most 3% for four rough faces and by +13% for an oxidised one, and raised four lone adsorbates' cross-sections by 0 to 23%. A smearing of 0.2 eV can itself change a face's reflections. Quantum wave packets, in tight-binding models fitted to DFT, were run on wide unrelaxed films 4 to 10 nm thick, with a lifetime of 15 fs. Their rise over the bulk's resistivity was the following multiple of this model's for the same finite film: 1.07 to 1.4 for rough Cu(111) and Cu(100), 1.4 to 1.6 for rough Rh(111), 1.6 to 2.4 for rough Mo(100), 0.8 to 0.9 for flat Cu(111), 1.2 to 1.3 for flat Rh(111), and 1.6 to 1.9 for flat Mo(100). On flat Cu(100) they gave a rise of 2 to 4%, where this model gives under 0.5%."], "members": [{"member": "Mo(110)", "note": "It has one in each 112 Å². A whole layer of the conductor is 2.23 Å thick.", "r²SCAN": 0.771, "PBEsol": 0.789, "LAK": 0.767}, {"member": "Mo(100)", "note": "It has one in each 159 Å². A whole layer of the conductor is 1.58 Å thick. In this cell the flat bare face is reconstructed, with its outermost atoms 0.25 Å rms off the crystal's period. It may differ in another cell or when warm.", "r²SCAN": 0.82, "PBEsol": 0.816, "LAK": 0.814}, {"member": "Mo(211)", "note": "It has one in each 146 Å². A whole layer of the conductor is 1.29 Å thick.", "r²SCAN": 0.761, "PBEsol": 0.777, "LAK": 0.763}], "agreement": {"margin": 0.02, "all methods": {"on_each_member's_sign": {"agree": 3, "disagree": 0}, "on_each_pair's_order": {"agree": 2, "disagree": 0, "too_close_to_tell": 1}}, "PBEsol against r²SCAN": {"on_each_member's_sign": {"agree": 3, "disagree": 0}, "on_each_pair's_order": {"agree": 2, "disagree": 0, "too_close_to_tell": 1}, "mean_difference": 0.01, "mean_absolute_difference_as_percent_of_the_mean_size": 1.6, "mean_absolute_difference_in_changes_between_members_as_percent_of_their_mean_size": 37.3}, "LAK against r²SCAN": {"on_each_member's_sign": {"agree": 3, "disagree": 0}, "on_each_pair's_order": {"agree": 2, "disagree": 0, "too_close_to_tell": 1}, "mean_difference": -0.00267, "mean_absolute_difference_as_percent_of_the_mean_size": 0.5, "mean_absolute_difference_in_changes_between_members_as_percent_of_their_mean_size": 13.6}}}, {"quantity": "one face's added resistivity times the film's thickness, in µΩ cm nm", "methods_and_checks": ["Plane-wave PAW DFT in the DFT code gave the probabilities with which the face reflects each Bloch state at the Fermi level of a half-infinite crystal into each other one. Boltzmann's equation then gave what that costs a current along the face, with the crystal's own band velocities and one mean free path for all states. Nothing is fitted. Structures were relaxed in r²SCAN (with rVV10 under a sheet), in cells about 1 nm wide, but for steps and ordered layers. A learned potential first relaxed any defects and roughness, and annealed or melted any cover that was laid at random, which may have ordered. All methods share those structures. Faces and their endings were chosen by their geometry, and not by their energies. drift_lost is 0 for a face that keeps every electron's velocity along it, and 1 for a diffuse one, and it passes 1 where electrons are turned back. One minus it is the specularity that gives a thick film the same resistivity under Fuchs' boundary condition on this crystal's own Fermi surface. That isn't the one that the free-electron formula would fit, nor the share that keeps its wavevector. The added resistivity times the thickness is for one such face on a film that is much thicker than the mean free path, and doesn't depend on that path. Both are means over the current's directions in the face, unless one is named. A point defect's cross-section is the rise in drift_lost over the flat bare face's, times the area for each defect. The atoms are frozen. Left out are roughness on scales beyond the cell, any conduction by surface states or by a covering layer itself, collisions while an electron lingers at the face, and a thin film's own quantised bands. This method missed its lab check. The main method differed from 14 measured rises in resistivity of thin single-crystal films, of 6 elemental metals, by a factor of 1.8 on average (all too low), with a guessed roughness or cover and the other face diffuse. In the one magnet it was over fourfold too low. It differed from 12 measured effects of covering or roughening a face by a factor of 2.0 on average, and on differences between one metal's covers did hardly better than predicting none. Nearly all of those measurements are from one laboratory. No compound has a firm check. Earlier calculations of scattering at faces missed too. For adsorbates in eight small cells, a cutoff of 570 eV, a thicker slab and a denser self-consistent mesh each moved drift_lost by at most 1.5%, four times the summed k-points by at most 3% (but one bare face's by 7%), and a deeper and finer relaxation by at most 6%. Cells 1.5 times as wide moved it by at most 3% for four rough faces and by +13% for an oxidised one, and raised four lone adsorbates' cross-sections by 0 to 23%. A smearing of 0.2 eV can itself change a face's reflections. Quantum wave packets, in tight-binding models fitted to DFT, were run on wide unrelaxed films 4 to 10 nm thick, with a lifetime of 15 fs. Their rise over the bulk's resistivity was the following multiple of this model's for the same finite film: 1.07 to 1.4 for rough Cu(111) and Cu(100), 1.4 to 1.6 for rough Rh(111), 1.6 to 2.4 for rough Mo(100), 0.8 to 0.9 for flat Cu(111), 1.2 to 1.3 for flat Rh(111), and 1.6 to 1.9 for flat Mo(100). On flat Cu(100) they gave a rise of 2 to 4%, where this model gives under 0.5%."], "members": [{"member": "Mo(110)", "note": "It has one in each 112 Å². A whole layer of the conductor is 2.23 Å thick.", "r²SCAN": 8.12, "PBEsol": 8.09, "LAK": 8.34}, {"member": "Mo(100)", "note": "It has one in each 159 Å². A whole layer of the conductor is 1.58 Å thick. In this cell the flat bare face is reconstructed, with its outermost atoms 0.25 Å rms off the crystal's period. It may differ in another cell or when warm.", "r²SCAN": 10.49, "PBEsol": 10.0, "LAK": 10.95}, {"member": "Mo(211)", "note": "It has one in each 146 Å². A whole layer of the conductor is 1.29 Å thick.", "r²SCAN": 8.73, "PBEsol": 8.66, "LAK": 9.05}], "agreement": {"margin": 0.3, "all methods": {"on_each_member's_sign": {"agree": 3, "disagree": 0}, "on_each_pair's_order": {"agree": 3, "disagree": 0}}, "PBEsol against r²SCAN": {"on_each_member's_sign": {"agree": 3, "disagree": 0}, "on_each_pair's_order": {"agree": 3, "disagree": 0}, "mean_difference": -0.197, "mean_absolute_difference_as_percent_of_the_mean_size": 2.2, "mean_absolute_difference_in_changes_between_members_as_percent_of_their_mean_size": 19.4}, "LAK against r²SCAN": {"on_each_member's_sign": {"agree": 3, "disagree": 0}, "on_each_pair's_order": {"agree": 3, "disagree": 0}, "mean_difference": 0.333, "mean_absolute_difference_as_percent_of_the_mean_size": 3.7, "mean_absolute_difference_in_changes_between_members_as_percent_of_their_mean_size": 10.1}}}]}